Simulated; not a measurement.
{"formula": "Ni3P", "space_group": "I-4", "property": "relaxed structure and ground state", "method": {"name": "r²SCAN", "program": "dft", "in_general": "The crystal is relaxed with density functional theory in a plane-wave PAW code, using r²SCAN, a meta-GGA functional, with spin. DFT starts from a learned potential's guess (PET-MAD or PET-OMat) where that lies near the starting structure, and from the starting structure too where the guess goes far. A few collinear magnetic orders are tried wherever a moment survives, and the relaxation keeps the starting symmetry unless such an order lowers it. All this is at 0 K, for perfectly ordered crystals, without zero-point energy, spin–orbit coupling, a Hubbard U or long-range dispersion forces."}, "structure": {"cell": {"a": 8.867, "c": 4.328}, "sites": [["Ni", "8g", 0.0328, 0.1344, 0.2264], ["Ni", "8g", 0.0767, 0.6118, 0.0083], ["Ni", "8g", 0.1674, 0.7204, 0.495], ["P", "8g", 0.0488, 0.215, 0.7308]], "relaxed_in": "r²SCAN", "starting_structure": "a measured one from the Crystallography Open Database", "before_relaxation": {"space_group": "I-4", "cell": {"a": 8.95, "c": 4.385}, "sites": [["Ni", "8g", 0.031, 0.1349, 0.222], ["Ni", "8g", 0.0783, 0.6132, 0.002], ["Ni", "8g", 0.1677, 0.7201, 0.5], ["P", "8g", 0.0458, 0.2131, 0.73]]}}, "values": {"volume_Å3_per_atom": 10.63, "density_g_per_cm3": 8.08, "formation_energy_eV_per_atom": -0.438, "cohesive_energy_eV_per_atom": 4.77, "band_gap_eV": 0.0, "magnetic_order": "none"}, "measured": ["Measured at an unlisted temperature: a = 8.950 Å and c = 4.385 Å (Skála and Drábek, Mineralogical Magazine, 2003; COD 9011823). The relaxed volume is 3.1% smaller. In the measured cell, the relaxed fractional coordinates put every atom within 0.04 Å of its measured place."], "notes_on_the_results": {"notes": ["Relaxed Ni₃P: space group I-4, 16 atoms in the primitive cell, 10.63 Å³ per atom, 8.08 g/cm³", "Neighbours: Ni1 has 4 P (1 at 2.27, 2 at 2.30 and 1 at 2.33 Å) and 7 Ni at 2.45 to 2.63 Å. Ni2 has 2 P at 2.19 and 2.24 Å and 12 Ni at 2.40 to 2.89 Å. Ni3 has 3 P (1 at 2.19, 1 at 2.25 and 1 at 2.31 Å) and 10 Ni at 2.45 to 2.78 Å. P has 9 Ni at 2.19 to 2.33 Å.", "Formation energy: −0.438 eV per atom, from ferromagnetic fcc Ni (space group Fm-3m) and black P (space group Cmce; measured enthalpies usually start from red P or else from white P, which lies higher).", "Cohesive energy: 4.77 eV per atom, from free atoms. The elements' own are Ni 4.65, P 3.39. The calculated values leave out spin–orbit coupling, which lowers the cohesive energy of this crystal by 0.06 eV per atom, to 4.71. That estimate has only the changes in the elements' own cohesive energies.", "Magnetism: no moments. No lower state came from starting with parallel or opposed spins.", "Band gap (r²SCAN): none, so it is a metal. The density of states at the Fermi level, averaged over about 0.1 eV, is 0.53 per eV per atom."]}, "run_times": {"this_calculation": ["r²SCAN single point, 7 runs (16 atoms): from 33 s (180 k-points, light settings) to 4.5 min (180 k-points, spin-polarised, light settings) on 4 vCPUs, summing to 14 min.", "r²SCAN single point, 3 runs (spin-polarised, light settings): from 53 s (32 atoms, 90 k-points) to 4.1 min (16 atoms, 180 k-points) on 16 vCPUs, summing to 6.5 min.", "r²SCAN single point, 2 runs (32 atoms, 96 k-points, spin-polarised, light settings): 33 to 34 s each on one H100 GPU.", "r²SCAN relaxation (16 atoms, 320 k-points, 6 steps): 13 s on one H100 GPU.", "r²SCAN single point with band energies (16 atoms, 320 k-points, bands at 193 k-points): 2.5 min on 4 vCPUs (Intel Xeon 6975P-C).", "Together these used 2.9 vCPU-hours and 80 s of an H100."]}}